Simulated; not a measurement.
{"formula": "Nb4ZnC2As", "space_group": "P-6m2", "property": "relaxed structure and formation energy", "method": {"name": "r²SCAN", "program": "dft", "known_error": "On alloys and other crystals with few anions or none in our tests, it missed measured formation enthalpies by 0.05 eV per atom and volumes by 1.5% on average. Its competing phases and elements may have used any of our builds. Put on one zero, their energies agreed within 0.13 meV per atom in nine of ten, but about one magnetic run in fifty ended in another state."}, "notes": ["A learned potential took the relaxation's first steps, and DFT finished it. No distortion of lower symmetry was looked for, except any that an order of spins or orbitals brings, so the crystal may be unstable against one.", "The hull is built from a list of measured and predicted phases of these elements, in the same method. Most of those were relaxed by a learned potential and then loosely by DFT, which in a few left the potential's cell as it was.", "In our tests the cohesive energies of 22 transition metals missed by 0.4 eV per atom on average, and a compound carries its elements' errors in proportion.", "The states at the Fermi level are averaged over about 0.1 eV.", "A label such as Nb1 counts that element's sites, in the structure's order.", "Our list of phases has no other structure of this formula, so none was compared."], "structure": {"cell": {"a": 3.25, "c": 12.641}, "sites": [["Nb", "2g", 0, 0, 0.3533], ["Nb", "2h", "1/3", "2/3", 0.1692], ["Zn", "1a", 0, 0, 0], ["C", "2i", "2/3", "1/3", 0.2568], ["As", "1d", "1/3", "2/3", 0.5]], "relaxed_in": "r²SCAN", "before_relaxation": {"source": "a calculated one from the Open Quantum Materials Database", "space_group": "P-6m2", "cell": {"a": 3.252, "c": 12.823}, "sites": [["Nb", "2g", 0, 0, 0.3528], ["Nb", "2h", "1/3", "2/3", 0.1689], ["Zn", "1a", 0, 0, 0], ["C", "2i", "2/3", "1/3", 0.2565], ["As", "1d", "1/3", "2/3", 0.5]]}}, "values": {"formation_energy_eV_per_atom": -0.582, "energy_above_hull_meV_per_atom": 60, "cohesive_energy_eV_per_atom": 6.24, "band_gap_eV": 0.0, "states_at_fermi_level_per_eV_per_atom": 0.33, "unenhanced_sommerfeld_coefficient_mJ_per_K2_per_mol_of_atoms": 0.79, "density_g_per_cm3": 7.7, "volume_Å3_per_atom": 14.45, "magnetic_order": "none", "dimensions_of_bonding": 3, "is_polar": false, "nearest_neighbours_Å": {"Nb–C": 2.18, "Nb–As": 2.64, "Nb–Zn": 2.84}, "neighbours": {"Nb1": "3 C at 2.24 Å, 3 As at 2.64 Å and 9 Nb (3 at 2.99 and 6 at 3.25 Å) [NbC₃As₃ octahedron, angles 76 to 95°]", "Nb2": "3 C at 2.18 Å, 3 Zn at 2.84 Å and 9 Nb (3 at 2.99 and 6 at 3.25 Å)", "Zn": "6 Nb at 2.84 Å and 6 Zn at 3.25 Å [anticuboctahedron]", "C": "6 Nb (3 at 2.18 and 3 at 2.24 Å)", "As": "6 Nb at 2.64 Å"}, "lowest_mixture_of_other_formulas": [{"formula": "Nb3CAs2", "space_group": "P6_3/mmc", "share_of_atoms": 0.341, "formation_energy_eV_per_atom": -0.782, "structure_is_from": "our own calculations"}, {"formula": "Nb6C5", "space_group": "C2/m", "share_of_atoms": 0.333, "formation_energy_eV_per_atom": -0.699, "structure_is_from": "the Materials Project"}, {"formula": "Nb3Zn3C", "space_group": "Fd-3m", "share_of_atoms": 0.292, "formation_energy_eV_per_atom": -0.413, "structure_is_from": "Alexandria"}, {"formula": "Nb2As", "space_group": "Pnnm", "share_of_atoms": 0.034, "formation_energy_eV_per_atom": -0.64, "structure_is_by_analogy": true}], "energy_above_that_mixture_meV_per_atom": 60}, "notes_on_the_results": {"notes": ["Through its 3 C and 3 As, Nb1 shares a face with 1 Nb, edges with 9 Nb, and corners with 9 Nb (Nb–C/As–Nb 138 to 178°). Through its 3 C, Nb2 shares edges with 3 Nb, and corners with 9 Nb (Nb–C–Nb 96 to 178°). That count leaves out Zn.", "The formation energy is relative to bcc Nb, hcp Zn, graphite and black As (not its usual form).", "No lower state came from starting with parallel spins."]}, "run_times": {"relaxation_and_ground_state": ["The learned potential PET-MAD, first guess at the structure, which DFT may not use (8 atoms): 9 s on 4 vCPUs (AMD EPYC).", "r²SCAN single point, 5 runs (8 atoms): from 10 s (363 k-points, light settings) to 19 s (900 k-points) on 4 vCPUs (AMD EPYC), summing to 71 s.", "r²SCAN relaxation (8 atoms, 432 k-points, 6 steps): 24 s on 4 vCPUs (AMD EPYC).", "r²SCAN single point with band energies (8 atoms, 576 k-points, bands at 184 k-points): 28 s on 4 vCPUs (AMD EPYC).", "Together these used 8.8 vCPU-minutes."]}}